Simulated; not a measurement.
{"formula": "La3Mn2Sb3O14", "space_group": "R-3m", "property": "surface energy and band edges", "of": {"face": "(1 0 -1 4)", "terminations": ["La2Sb2O6, with 2 O at 1.37 Å beneath it as cut", "2 O, with 2 O at 0.15 Å and LaMn2Sb at 0.47 Å beneath it as cut"]}, "method": {"name": "r²SCAN+U (U = 1.7 eV on Mn) on a slab, with HSE06 for the band edges that are marked so", "program": "dft"}, "notes": ["The cut breaks 7.5 La–O (2.38 to 2.68 Å), 6.3 Sb–O (1.94 to 2.02 Å) and 2.5 Mn–O (2.01 to 2.19 Å) bonds per nm², besides 1.3 Mn–O (2.67 Å) contacts, for the two new faces together.", "The slab's two sides differ, so its energy and stress are their means, and any pair of numbers is in the order of the terminations.", "With a U, the d or f electrons at a face may have several states, and no other was sought.", "The slab is bare and stoichiometric. A learned potential (PET-OMat) chose its cut and starting positions, from which r²SCAN+U relaxed it, with its middle held.", "The values leave out spin–orbit coupling.", "The remaining notes are on the crystal's structure and ground state.", "In our tests on oxides of divalent Mn or Ni, the gap in r²SCAN with a U was mostly too narrow, by up to 1.8 eV.", "r²SCAN+U can choose the wrong magnetic order, or give one to a crystal that really has none."], "caution": "Some of these results are doubtful; see the notes after them.", "values": {"mean_surface_energy_J_per_m2": null, "ionisation_energy_eV": null, "electron_affinity_eV": null}, "structure": {"cell": {"a": 7.566, "c": 17.813}, "sites": [["La", "9d", 0.5, 0, 0.5], ["Mn", "3a", 0, 0, 0], ["Mn", "3b", 0, 0, 0.5], ["Sb", "9e", 0.5, 0, 0], ["O", "6c", 0, 0, 0.1131], ["O", "18h", 0.1312, 0.8688, 0.6852], ["O", "18h", 0.1472, 0.8528, 0.4415]], "relaxed_in": "r²SCAN+U (U = 1.7 eV on Mn)", "starting_structure": "a calculated one from the Materials Project", "slab": {"atoms": 110, "thickness_A": 18.4, "surface_cell": {"a": 7.57, "b": 10.56, "gamma": 90.0}}}, "ground_state": {"method": "r²SCAN+U", "program": "dft", "energy_above_hull_meV_per_atom": 0, "magnetic_order": "ferrimagnetic", "kind_of_order_is_decided_in_this_method": false}, "notes_on_the_results": {"notes": ["The slab, or the cell that it's set against, may not have kept the crystal's state of spins and orbitals. So its figures are unreliable, and none is given as a value.", "The remaining notes are on the crystal's structure and ground state.", "The magnetic order is undecided, since the lowest states are too close to rank with confidence."], "on_the_method": {"known_error": "None applies, since it gives no value."}}, "run_times": {"this_property": ["The learned potential PET-OMat, first guess at the structure, which DFT may not use (22 atoms): 9 s on 4 vCPUs (Intel Xeon).", "The learned potential PET-OMat, screening and relaxations of candidate slabs, 6 runs: from 91 s (at most 96 atoms, 1 face) to 9.7 min (at most 96 atoms, 8 faces) on 16 vCPUs (AMD EPYC), summing to 30 min.", "r²SCAN+U single point, 24 runs (spin-polarised): from 16 s (22 atoms, 42 k-points) to 18 min (110 atoms, 48 k-points, cell with vacuum) on 16 vCPUs (AMD EPYC), summing to 84 min.", "r²SCAN+U single point, 3 runs (spin-polarised, cell with vacuum): from 18 min (132 atoms, 40 k-points) to 26 min (176 atoms, 32 k-points) on 32 vCPUs (AMD EPYC), summing to 68 min.", "r²SCAN+U single point, 3 runs (22 atoms, spin-polarised): from 27 s (45 k-points) to 45 s (60 k-points) on 4 vCPUs (AMD EPYC), summing to 1.8 min.", "r²SCAN+U single point (44 atoms, 440 k-points, spin-polarised): 11 s on one H100 GPU.", "r²SCAN+U single point (22 atoms, 120 k-points, spin-polarised): 2.5 min on 4 vCPUs (Intel Xeon Platinum 8375C).", "r²SCAN+U single point (22 atoms, 864 k-points, spin-polarised): 3.3 min on 16 vCPUs (AMD EPYC).", "r²SCAN+U relaxation in a fixed cell, 6 runs (spin-polarised, cell with vacuum): from 58 s (66 atoms, 6 k-points, 7 steps) to 7.0 min (110 atoms, 9 k-points, 9 steps) on 16 vCPUs (AMD EPYC), summing to 21 min.", "r²SCAN+U single point with band energies, 3 runs (110 atoms, spin-polarised, cell with vacuum): from 6.2 min (6 k-points, bands at 17 k-points) to 8.1 min (12 k-points, bands at 17 k-points) on 16 vCPUs (AMD EPYC), summing to 22 min.", "r²SCAN+U single point with band energies (22 atoms, 3×3×3 k-mesh, bands at 1 k-point, spin-polarised): 15 s on 4 vCPUs (AMD EPYC).", "HSE06 single point (22 atoms, 3×3×3 k-mesh, spin-polarised): 23 s on 16 vCPUs (AMD EPYC).", "HSE06 single point, 3 runs (66 atoms, spin-polarised, cell with vacuum): from 4.1 min (4 k-points) to 7.4 min (6 k-points) on 16 vCPUs (AMD EPYC), summing to 18 min.", "Together these used 84 vCPU-hours and 11 s of an H100.", "These runs were for 8 cuts of its faces together."]}}